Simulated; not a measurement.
{"fragment": "cyclo[CH2CH2CHCHCH]", "formula": "C5H7", "face": "hexagonal MoSi₂(10-11)", "about": "Part of a network of reactions for the thermal atomic layer deposition of MoSi2 on itself. The slab was cut from the crystal at rev-vdW-DF2's lattice (a = 4.612, c = 6.600 Å), and is 6.8 Å thick, with its lowest 45% of atoms held and Si outermost. In rev-vdW-DF2 it had the lowest surface energy, by only 0.7%, of 24 endings of 6 low-index faces that aren't polar, each in its smallest cell, at chemical potentials midway between those of the film's equilibria with its two neighbouring solids. In rev-vdW-DF2's tests of this slab with Cl, CO and an adatom, a finer k-mesh than the energies' moved an energy of adsorption by up to 0.02 eV (1.5%), a wider cell (where the site was the same) by 0.02 eV (1.3%), and more held layers by 0.03 eV (2.0%), where the percentages are of those energies' mean size. The solid MoSi2 of a cycle's reactions is the usual form, against which this one's static energy is +0.028 eV an atom in rev-vdW-DF2. The film is taken to be this form of the crystal, though it may grow in another, or be amorphous.", "method": "Plane-wave PAW DFT. rev-vdW-DF2 made the structures and vibrations, from starts that learned potentials proposed, and r²SCAN+rVV10, optB88-vdW and RPBE are single points on those structures. optB88-vdW is close kin to rev-vdW-DF2, so their agreement shows little, and RPBE has no dispersion, so it binds large fragments too weakly. A star marks what is adsorbed. Each fragment is alone in its cell on a clean face, where a film that grows is crowded and rough. Energies are electronic, with no zero-point energy unless they say so. The slab is Mo18Si42, with its lowest 27 atoms held, in a cell of 1.07 nm² by 25 Å, with a dipole correction. Its k-mesh is 2×2 shifted for structures and 3×3 for energies, which are extrapolated from a Gaussian smearing of 0.2 eV. Each energy had a search for lower electronic states. rev-vdW-DF2's also tested for a magnet, and the other methods have spin only where it found one. Free molecules and solids were relaxed in rev-vdW-DF2 too, in cells and meshes of their own, and each method has one cutoff for them and the slab. Atoms count as bonded within 1.22 times the sum of their covalent radii plus 0.1 Å, and hollows of different stacking aren't told apart. Wavenumbers are with the slab held still, so by the reduced mass the stretch of a bond to one of its atoms is too low, by up to about half where that atom is much the lighter.", "search": "The learned potential PET-MAD relaxed 112 starts, which were made by docking it at random sites. It then tried 96 changes to the lowest. Another learned potential relaxed 144 more starts. DFT relaxed 3 of the proposed structures.", "known_errors": ["Against 9 binding energies of H, O and small molecules on Ru, Rh and Ir, derived from measurements, the mean absolute error was 0.33 eV (29% of the mean size) in rev-vdW-DF2, 0.49 (43%) in r²SCAN+rVV10, 0.33 (29%) in optB88-vdW and 0.29 (25%) in RPBE. In rev-vdW-DF2, all of them were too strong. RPBE's error is mostly that of NH₃ and two alkanes, which it binds too weakly or not at all. In rev-vdW-DF2, 7 differences between them of over 0.2 eV (0.61 on average) were 25% off, and 100% had the right sign. So rev-vdW-DF2 missed our pass mark (0.2 eV and 25%, with differences under 50% off and 85% right in sign). Trends between faces are barely tested. No measured case had a halogen, a precursor or a large ligand, or was on Mo or a compound.", "A random 75 early fragments were searched again, about three times as hard and from another seed. In rev-vdW-DF2 that found a state over 0.1 eV lower (3% of a mean formation energy) in 6 of them, by at most 0.8 eV. The larger ones among them had had about 50 to 65 starts on PET-MAD, where later ones have 112."], "first_starts_that_became_something_else_on_PET-MAD": {"cyclo[CCHCH2CH2CH]* + H*": 1}, "formation_energy_eV": {"reaction": "5 CH4(g) → cyclo[CH2CH2CHCHCH]* + 6.5 H2(g)", "rev-vdW-DF2": 4.26, "r²SCAN+rVV10": 4.7, "optB88-vdW": 4.28, "RPBE": 6.1, "range": "1.84 eV, 38% of their mean size (0.44 eV without RPBE)", "signs": "agree"}, "in_rev-vdW-DF2": {"bonded": "C to 1 Si (×3)", "bonds_to_the_slab_Å": {"C1–Si(s)": [1.98], "C3–Si(s)": [1.95], "C11–Si(s)": [1.92]}, "own_bonds_Å": {"C1–C3": 1.57, "C3–C5": 1.55, "C5–C8": 1.53, "C1–C11": 1.55, "C8–C11": 1.54}, "bader_charge_e": -1.76, "bader_charges_e": {"C1": -0.6, "C3": -0.62, "C5": 0.03, "C8": 0.04, "C11": -0.62}, "work_function_eV": {"clean": 5.07, "with_it": 4.45}, "largest_move_of_a_slab_atom_Å": 0.65, "poses_and_their_eV_above_it_on_the_structures_mesh": [["C to 1 Si (×3)", 0.0], ["C to 1 Si", 0.12], ["C to 1 Si (×3)", 0.14]], "structure_Å": "C1 0.00 0.00 0.94; H2 0.09 -0.94 1.52; C3 -1.41 0.64 1.18; H4 -1.99 -0.05 1.83; C5 -1.17 1.97 1.93; H6 -1.21 2.83 1.24; H7 -1.94 2.15 2.70; C8 0.24 1.85 2.53; H9 0.21 1.30 3.48; H10 0.69 2.84 2.73; C11 1.03 1.02 1.50; H12 1.89 0.51 1.95; Si(s) 0.53 -0.39 -0.93; Si(s) -2.48 0.70 -0.46; Si(s) 1.57 1.99 -0.07"}, "run_times": ["a search for a fragment's poses with the learned potential PET-MAD (72 atoms): 468 s on 16 vCPUs (Intel Xeon).", "relaxations with a learned potential, and not DFT (72 atoms): 28 s on one shared H100.", "rev-vdW-DF2 relaxation of a slab, 4 runs (60 to 72 atoms): 35 to 138 s each on 16 vCPUs (AMD EPYC, Intel Xeon).", "rev-vdW-DF2 single point on a slab, with a search for lower electronic states, 3 runs (60 to 72 atoms): 21 to 336 s each on 16 vCPUs (AMD EPYC, Intel Xeon).", "r²SCAN+rVV10 single point on a slab, with a search for lower electronic states, 2 runs (60 to 72 atoms): 86 to 94 s each on 16 vCPUs (AMD EPYC, Intel Xeon).", "optB88-vdW single point on a slab, with a search for lower electronic states, 2 runs (60 to 72 atoms): 38 to 56 s each on 16 vCPUs (Intel Xeon).", "RPBE single point on a slab, with a search for lower electronic states, 2 runs (60 to 72 atoms): 21 to 33 s each on 16 vCPUs (AMD EPYC, Intel Xeon).", "rev-vdW-DF2 force constants of an adsorbate by finite differences in the DFT code, 2 runs (72 atoms): 382 to 971 s each on 16 vCPUs (AMD EPYC, Intel Xeon)."]}